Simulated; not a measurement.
{"formula": "Ba2DyNpO6", "space_group": "C2/m", "property": "refractive index and optical absorption", "method": {"name": "r²SCAN by independent particles, moved to HSE06's gap, without excitons, local fields, phonons or spin–orbit coupling", "program": "Our DFT code (and our DFT code for the ground state's spin–orbit coupling)", "known_error": "We have no test on magnets or with 4f electrons held in the core, and in our tests on 54 other crystals with direct gaps over 1.2 eV, it missed the refractive index measured below the gap by 3% on average."}, "notes": ["Spin–orbit coupling, which is left out, splits a partly filled f shell, and may change the gap and this spectrum markedly.", "The onsets share the error of HSE06's gap. We have no test on such magnets, and in our tests on four magnetic dioxides of actinides HSE06 missed the measured gap by 0.3 eV on average.", "The remaining notes are on the crystal's structure and ground state.", "Dy is calculated as trivalent, with its 4f electrons held in the core, so their moment and levels are left out. Its PAW file is pslibrary's, regenerated with an added f projector that was set by agreement with VASP.", "A partly filled 5f shell has several states in r²SCAN, and a calculation can end in one that is up to 0.1 eV per atom above the lowest, with another gap and another ranking of the magnetic orders. An order of the 5f electrons can distort a crystal far more here than it really does: in our tests it strained a cubic one by 3.5%.", "The ground state's moments on neptunium are the spins alone, without the orbital moments that spin–orbit coupling brings. The real moments on neptunium, and their order, may be quite different, or they may vanish.", "r²SCAN puts the filled 5f levels of neptunium too high and the empty ones too low, so the real gap may be much wider than r²SCAN's, as it was by 1.5 to 2 eV in our tests of three dioxides.", "With spin–orbit coupling a gap in r²SCAN is usually too narrow, so it needn't be nearer the real one than the gap without.", "r²SCAN can choose the wrong magnetic order, or give one to a crystal that really has none."], "caution": "The crystal's structure or ground state is in some doubt; see the notes after the results.", "values": {"refractive_index_at_long_wavelengths": 1.97, "electronic_permittivity": 3.88, "refractive_index_at_589_nm": 2.01, "refractive_index_at_589_nm_by_polarisation": {"at 62° from a": 2.0, "at 7° from b": 2.0, "at 27° from c": 2.02}, "birefringence_at_long_wavelengths": 0.016, "birefringence_at_589_nm": 0.018, "abbe_number": 38, "onset_of_direct_absorption_at_1_per_μm_eV": 4.63, "onset_above_band_gap_eV": 1.54, "onset_of_direct_absorption_at_10_per_μm_eV": 5.63, "direct_absorption_at_589_nm_per_μm": 0, "efficiency_of_an_ideal_solar_cell_0.5_μm_thick_by_direct_absorption_percent": 0.9}, "structure": {"cell": {"a": 10.599, "b": 6.118, "c": 6.189, "beta": 125.45}, "sites": [["Ba", "4i", 0.2511, 0, 0.7579], ["Dy", "2a", 0, 0, 0], ["Np", "2d", 0, 0.5, 0.5], ["O", "4i", 0.2571, 0, 0.3261], ["O", "8j", 0.0393, 0.2565, 0.7837]], "relaxed_in": "r²SCAN", "starting_structure": "a calculated one from the Alexandria database"}, "ground_state": {"method": "r²SCAN", "program": "Our DFT code, and our DFT code for spin–orbit coupling", "energy_above_hull_meV_per_atom": 0, "magnetic_order_without_4f_moments": "antiferromagnetic", "kind_of_order_is_decided_in_this_method": false}, "notes_on_the_results": {"notes": ["Every transition is moved up by 2.00 eV, which makes the least direct gap 3.09 eV, as in HSE06. That is also its band gap.", "The transition across r²SCAN's least direct gap is forbidden or nearly so: its Kane energy 2|p|²/m is under 0.01 eV. No transition at that point up to 3.0 eV higher has a mean Kane energy of 1 eV.", "Direct absorption that is under 1 per μm, but can still matter in a thick piece, begins at the least direct gap of 3.09 eV.", "Some polarisation reaches 1 per μm at 3.55 eV, and each has done so by 4.34 eV. But they don't all reach it at once until 5.21 eV.", "Up to 10 eV, the mean ε₂, smoothed by 0.1 eV, has peaks of 2.5 at 6.0 eV, 3.2 at 7.9 eV and 7.4 at 9.7 eV.", "The mean indices, the absorption, its onsets and the efficiency are from n and k averaged over the three principal polarisations, whose permittivities are the eigenvalues of the complex tensor. The electronic permittivity is the mean of those eigenvalues in the static limit, and so needn't be the mean index squared.", "Sunlight (AM1.5G) offers 1.4 mA/cm² above the band gap of 3.09 eV, of which a film 500 nm thick on a mirror, with no reflection at its front, absorbs 0.3. With only the radiative loss of a perfect absorber with that gap, a film's efficiency would be 0.9%. That is as uncertain as the absorption near the edge.", "The shift exceeds the gap that it corrects, so the strength of the absorption near the edge is uncertain. Where that absorption is strong, the index is uncertain too, even at long wavelengths. In a magnet one shift for all transitions is crude, and those within an ion's own shell, which colour many such crystals, are missing. With Np, spin–orbit coupling could lower the edge by anything from almost nothing to about 1.2 eV, and no value from this spectrum is corrected for that. If p, d or f levels of Np form a band edge, spin–orbit coupling mixes them, which can brighten a weak or forbidden transition, though not one that parity forbids, and can shrink the spread between polarisations. The 4f electrons of Dy are held in the core, so every transition from or to them is missing, and the real crystal can absorb light below these onsets. r²SCAN misplaces the f levels of Np, so the transitions from or to them are unreliable.", "The remaining notes are on the crystal's structure and ground state.", "The crystal's relaxation began in space group I4/m with 10 atoms in the primitive cell, and didn't keep that symmetry.", "The magnetic order is undecided, since the lowest states are too close to rank with confidence.", "The gap depends on the order: in r²SCAN and on the same k-points, another state, with a net moment of 2.0 μB per formula unit, has a gap that is 0.11 eV narrower.", "The earlier builds can't add it with PAW files that hold 4f electrons in the core. The runs started from the ground state's moments, but not from its filling of the f orbitals, and may have ended in another. The two runs' gaps are 1.02 eV with the coupling and 1.21 eV without it, and the gap that is given adds that change to the ground state's own. The run with the coupling was started afresh, and also from the state without it. The starts ended within 0.1 meV per atom of each other, and the first is given. The spins' common axis was held where it started, and another may be lower in energy."]}, "run_times": {"this_property": ["Our DFT code, HSE06 single point with band energies, 2 runs (20 atoms, 24 k-points, bands at 5 k-points, spin-polarised): 12 to 19 min each on 16 vCPUs.", "Our DFT code, PBEsol+U single point, 2 runs (20 atoms, 12 k-points, spin-polarised): 20 to 68 s each on 4 vCPUs (Intel Xeon).", "Our DFT code, PBEsol+U single point (20 atoms, 12 k-points, spin-polarised): 24 s on 16 vCPUs (AMD EPYC).", "Our DFT code, PBEsol+U search for the lowest filling of the orbitals (20 atoms, 12 k-points, spin-polarised, light settings): 2.0 min on 4 vCPUs (Intel Xeon).", "Our DFT code, r²SCAN single point with independent-particle optics, 2 runs (20 atoms, 108 k-points, spin-polarised): 2.8 min (1 k-point for the optics, 81 empty bands) and 35 min (121 empty bands, k·p interpolation between the k-points) on 16 vCPUs (Intel Xeon).", "Together these used 19 vCPU-hours."]}}